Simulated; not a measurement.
{"formula": "SrInIO6", "space_group": "P-31c", "property": "effective masses", "method": {"name": "r²SCAN without spin–orbit coupling or phonons, as the bare bands' conductivity masses, averaged over each edge's carriers at 300 K", "program": "The DFT code and BoltzTraP2 26.3.1", "known_error": "We have no test on bands as narrow as its holes', whose masses depend strongly on the functional, and whose real carriers often hop as small polarons, while in our tests the electrons' masses of 12 semiconductors were 8% off HSE06's."}, "notes": ["A carrier's mass is the harmonic mean over directions.", "The distance to the next band is the least at one k-point, among the states within 0.1 eV of the edge.", "Coordinates of k are in the reciprocal axes of the conventional cell.", "The remaining notes are on the crystal's structure and ground state.", "The gap in r²SCAN is typically 20 to 30% too narrow, by our tests."], "values": {"electron_mass_mₑ": 0.5, "electron_masses_by_direction_mₑ": {"in the ab plane": 0.47, "along c": 0.6}, "electron_density_of_states_mass_mₑ": 0.49, "effective_density_of_conduction_states_at_300_K_per_cm3": 8.7e+18, "conduction_bottom_at": "Γ", "distance_to_the_next_conduction_band_eV": 0.7, "hole_mass_mₑ": 7.7, "hole_masses_by_direction_mₑ": {"in the ab plane": 9.0, "along c": 5.9}, "hole_density_of_states_mass_mₑ": 11, "effective_density_of_valence_states_at_300_K_per_cm3": 8.6e+20, "valence_top_at": "near k = (0.34, 0.32, 0.49)", "distance_to_the_next_valence_band_eV": 0.0}, "structure": {"cell": {"a": 5.412, "c": 10.489}, "sites": [["Sr", "2b", 0, 0, 0], ["In", "2c", "1/3", "2/3", 0.25], ["I", "2d", "2/3", "1/3", 0.25], ["O", "12i", 0.0384, 0.3915, 0.6466]], "relaxed_in": "r²SCAN", "starting_structure": "a calculated one from the Alexandria database"}, "ground_state": {"method": "r²SCAN", "program": "dft", "energy_above_hull_meV_per_atom": 0, "magnetic_order": "none"}, "run_times": {"this_property": ["r²SCAN single point with band energies, 2 runs (18 atoms, 48 k-points): 9 s (bands at 1 k-point) and 17 s (bands at 35 k-points) on 4 vCPUs (Intel Xeon).", "r²SCAN single point with band energies, 4 runs (18 atoms, 48 k-points): from 11 s (bands at 82 k-points) to 21 s (bands at 320 k-points) on 16 vCPUs (AMD EPYC), summing to 62 s.", "BoltzTraP2, band interpolation and Boltzmann transport (18 atoms, 8 bands, 285 irreducible k-points): 5 s on 4 vCPUs (Intel Xeon).", "Together these used 19 vCPU-minutes."]}}